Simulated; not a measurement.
{"formula": "Li2CeCoO4", "space_group": "I-42m", "property": "band gap", "method": {"name": "HSE06, without phonons or spin–orbit coupling", "program": "dft", "known_error": "In our tests on 44 magnetic insulators of 3d metals, HSE06 missed the measured gap, mostly an edge of absorption, by 0.7 eV on average, and was usually too wide."}, "notes": ["Whether the gap is direct is judged in the zone of the magnetic cell, which is twice as large as the crystal's primitive cell and folds its bands.", "The remaining notes are on the crystal's structure and ground state.", "r²SCAN+U can choose the wrong magnetic order, or give one to a crystal that really has none."], "caution": "The crystal's structure or ground state is in some doubt; see the notes after the results.", "values": {"band_gap_eV": 2.46, "gap_type": "indirect", "least_direct_gap_eV": 2.51, "sizes_of_the_largest_moments_within_atomic_spheres_μB": {"Co": 2.5}}, "structure": {"cell": {"a": 5.212, "c": 6.451}, "sites": [["Li", "4d", 0, 0.5, 0.25], ["Ce", "2a", 0, 0, 0], ["Co", "2b", 0, 0, 0.5], ["O", "8i", 0.2327, 0.2327, 0.349]], "relaxed_in": "r²SCAN+U (U = 1 eV on Ce and 2.3 eV on Co)", "starting_structure": "a calculated one from the Alexandria database"}, "ground_state": {"method": "r²SCAN+U", "program": "dft", "energy_above_hull_meV_per_atom": 82, "band_gap_eV": 1.43, "magnetic_order": "antiferromagnetic"}, "notes_on_the_results": {"notes": ["The remaining notes are on the crystal's structure and ground state.", "The lowest calculated mixture of competing phases rests on the fitted energy of Co, with which that metal's compounds are usually off by 0.1 eV for each of its atoms, and seldom by over 0.3. Alloys and other metal-rich compounds of Co are left out in r²SCAN+U, and one of them might lower the mixture."]}, "run_times": {"this_property": ["HSE06 single point with band energies (16 atoms, 54 k-points, bands at 7 k-points, spin-polarised): 2.9 min on 16 vCPUs (AMD EPYC)."]}}